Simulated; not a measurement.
{"material": "amorphous C₅₉H₃₁Si₁₀ at 1.977 g/cm³", "family": "covalent amorphous films", "design": {"base": "C", "second": "H", "second_percent": 31, "third": "Si", "third_percent": 10, "fourth": null, "fourth_percent": 0, "packing": 77}, "nominal_atomic_percent": {"C": 59.0, "H": 31.0, "Si": 10.0}, "method": "One cell of this glass, which learned potentials quenched from the melt and DFT then relaxed. One cell's values scatter about the glass's. Springs hindered gas molecules from forming while it was hot, and where there is Si they also hinder any O from bonding to C or H. The density is an input. So fast a quench leaves far more dangling bonds than a real film has, and the composition may really crystallise or unmix. VASP then calculated the cells in r²SCAN+rVV10 at one k-point, without spin. A cell counts as relaxed if no force is over 0.15 eV/Å. A learned potential proposes how the ions follow a strain or a field, and directions in which it slides are pinned. That can leave one cell's modulus a fifth too high. The moduli are Voigt's averages, an upper bound. Neighbours are counted within 0.4 Å of the sum of their covalent radii but not across four-membered rings, and their means are over the atoms other than hydrogen. The mean bond length averages each kind of bond's median, and leaves out bonds to hydrogen. The formation energy is from the elements' crystals and molecules, whose runs had their own cutoff and k-meshes, with no correction. The electrons' responses are plain r²SCAN's. The spectrum is of independent electrons on a finer mesh, with the empty bands raised by HSE06's shift. The index is at 633 nm, from ε∞ in a finite field, with that spectrum's dispersion. A defect's absorption can pull a cell's index below √ε∞.", "check_against_measurements": {"summary": "Against measurements on deposited films, at their measured densities, this method's mean error, and its root-mean-square error in a change, were: Young's modulus 15% high and 31% (9 cases, and 4 with no value); index 31% high and 76% (10 cases, and 7 with no value); dielectric constant κ 4% low and 23% (13 cases, and 1 with no value). Over amorphous materials of all sorts, they were 1% high and 2% for 50 bond lengths, and 1% high and 13% for 53 coordination numbers. The index did no better than predicting no change. No formation energy or thermal conductivity was compared.", "properties": {"Young's modulus": {"bar": "missed, with an error in a change of 31%, against a bar of 22% and 143% for predicting no change", "least_change_taken_as_resolved": "37%"}, "dielectric constant κ": {"bar": "missed, with an error in a change of 23%, against a bar of 15% and 40% for predicting no change", "least_change_taken_as_resolved": "27%"}, "mean bond length": {"bar": "missed, with an error in a change of 2.7% among films, against a bar of 2% and 22% for predicting no change", "least_change_taken_as_resolved": "4%"}, "mean coordination number": {"bar": "missed, with an error in a change of 13% (15% among films), against a bar of 10% and 69% for predicting no change", "least_change_taken_as_resolved": "17%"}}, "failed": {"refractive index": "an error in a change of 76%, against a bar of 3.5% and 18% for predicting no change"}}, "atoms_in_the_cell": {"C": 76, "H": 40, "Si": 13}, "density_g_per_cm3": 1.977, "youngs_modulus_gpa": 122.627, "mean_coordination": 3.461, "mean_bond_length_angstrom": 1.632, "formation_energy_ev_per_atom": 0.238, "pressure_gpa": 1.671, "bulk_modulus_gpa": 85.085, "shear_modulus_gpa": 48.669, "hse06_gap_between_levels_at_gamma_ev": 0.14, "failures": ["It gave no response to a field. Its gap in r²SCAN is under 0.25 eV, which is too narrow for a finite field."], "structure_from_the_learned_potential": {"cubic_cell_side_angstrom": 10.345, "positions_angstrom": {"C": [[5.017, 3.64, 4.539], [6.333, 9.296, 2.094], [10.25, 7.158, 5.545], [7.409, 3.276, 3.634], [2.406, 8.391, 9.545], [2.76, 7.553, 0.249], [1.157, 9.821, 0.789], [2.914, 1.638, 7.072], [8.309, 2.263, 1.046], [9.275, 5.438, 4.105], [6.779, 7.962, 2.5], [2.877, 0.482, 8.02], [2.1, 9.705, 3.1], [9.442, 5.881, 1.608], [8.827, 1.832, 10.157], [6.861, 7.157, 7.86], [8.398, 5.099, 5.085], [2.527, 7.752, 8.198], [3.533, 5.622, 2.229], [9.808, 1.941, 5.76], [8.522, 2.231, 3.524], [1.728, 0.343, 8.957], [8.853, 1.765, 2.197], [7.399, 4.006, 4.972], [6.661, 9.082, 10.018], [5.669, 7.858, 8.19], [8.901, 5.441, 0.29], [1.942, 1.489, 6.027], [9.573, 1.856, 4.305], [7.887, 8.545, 9.648], [1.101, 0.083, 4.048], [0.2, 0.505, 0.965], [7.531, 3.558, 1.147], [2.0, 0.375, 5.22], [3.435, 7.554, 3.853], [5.604, 8.914, 9.073], [6.019, 4.504, 5.269], [6.264, 9.848, 0.865], [5.883, 9.091, 4.629], [5.831, 5.489, 6.236], [4.434, 5.864, 6.59], [0.666, 1.366, 9.046], [3.02, 9.708, 5.23], [3.466, 6.335, 10.216], [8.024, 3.871, 8.992], [1.524, 8.914, 1.934], [4.922, 1.286, 5.35], [5.613, 9.834, 3.278], [7.894, 8.199, 3.562], [2.48, 7.804, 1.579], [5.878, 2.923, 3.343], [0.85, 2.473, 5.983], [9.315, 6.939, 6.566], [9.229, 7.71, 7.718], [4.581, 4.251, 0.397], [1.721, 9.615, 9.84], [4.615, 2.558, 5.636], [9.153, 4.862, 2.707], [3.938, 2.733, 7.017], [10.021, 1.002, 2.182], [1.26, 2.757, 9.352], [10.257, 6.438, 4.379], [10.013, 1.121, 10.134], [8.081, 4.412, 0.045], [8.114, 2.345, 8.956], [7.763, 4.272, 2.512], [2.873, 8.903, 4.102], [8.039, 7.761, 8.46], [0.322, 1.239, 3.476], [1.013, 3.773, 6.206], [3.065, 6.961, 2.54], [3.799, 5.346, 0.895], [8.357, 5.795, 6.406], [6.95, 6.168, 6.845], [4.755, 4.032, 9.395], [7.404, 9.099, 4.723]], "H": [[9.094, 2.59, 6.251], [2.739, 9.96, 7.354], [0.365, 9.658, 4.342], [1.144, 3.385, 1.803], [0.593, 8.44, 2.297], [8.914, 4.26, 8.499], [8.164, 7.239, 3.974], [4.718, 2.351, 7.698], [10.027, 8.399, 7.976], [7.078, 7.284, 1.705], [5.686, 6.092, 4.042], [1.998, 6.443, 5.976], [7.047, 5.103, 2.562], [7.78, 10.12, 4.611], [7.769, 8.713, 5.673], [9.323, 5.947, 9.776], [0.469, 3.465, 9.592], [9.063, 6.868, 1.877], [0.905, 5.681, 9.261], [0.615, 7.967, 5.667], [7.11, 1.9, 8.959], [4.368, 6.572, 9.633], [0.182, 1.444, 8.07], [1.788, 3.126, 8.48], [8.572, 2.01, 8.03], [9.882, 4.061, 2.595], [0.645, 6.669, 3.617], [8.779, 8.803, 10.212], [0.187, 4.462, 6.236], [4.58, 9.551, 2.99], [1.951, 2.708, 10.19], [9.71, 0.938, 6.198], [8.778, 8.618, 3.073], [7.585, 3.265, 5.767], [8.707, 5.049, 7.134], [5.441, 3.214, 9.18], [0.179, 6.011, 1.49], [1.774, 8.13, 7.505], [1.998, 4.187, 6.328], [7.159, 4.227, 8.432]], "Si": [[3.801, 4.504, 7.841], [5.67, 3.074, 1.403], [4.172, 7.624, 7.241], [4.677, 0.137, 8.684], [3.387, 4.391, 3.712], [5.405, 7.507, 3.767], [3.222, 0.904, 2.272], [4.733, 9.867, 5.979], [3.188, 6.129, 5.195], [5.022, 0.923, 0.559], [1.826, 2.641, 2.882], [2.269, 5.928, 8.764], [5.149, 1.237, 3.566]]}}, "structure_relaxed_by_dft": {"cubic_cell_side_angstrom": 10.345, "positions_angstrom": {"C": [[5.031, 3.622, 4.557], [6.36, 9.306, 2.103], [10.277, 7.165, 5.541], [7.407, 3.263, 3.648], [2.334, 8.349, 9.537], [2.671, 7.514, 0.238], [1.192, 9.869, 0.768], [2.897, 1.654, 7.052], [8.325, 2.299, 1.043], [9.28, 5.423, 4.121], [6.776, 7.956, 2.486], [2.922, 0.495, 8.02], [2.068, 9.692, 3.1], [9.456, 5.875, 1.624], [8.839, 1.867, 10.152], [6.88, 7.154, 7.919], [8.408, 5.09, 5.106], [2.505, 7.729, 8.175], [3.521, 5.599, 2.208], [9.818, 1.942, 5.766], [8.529, 2.235, 3.526], [1.754, 0.355, 8.933], [8.872, 1.796, 2.194], [7.409, 3.988, 4.997], [6.703, 9.137, 10.033], [5.683, 7.831, 8.289], [8.918, 5.442, 0.305], [1.936, 1.49, 6.014], [9.58, 1.853, 4.312], [7.931, 8.583, 9.651], [1.074, 0.059, 4.057], [0.232, 0.568, 0.956], [7.52, 3.572, 1.156], [1.973, 0.34, 5.23], [3.407, 7.542, 3.839], [5.636, 8.958, 9.106], [6.032, 4.499, 5.29], [6.318, 9.897, 0.889], [5.863, 9.061, 4.632], [5.856, 5.51, 6.244], [4.447, 5.921, 6.569], [0.685, 1.384, 9.029], [3.011, 9.695, 5.213], [3.386, 6.296, 10.199], [8.023, 3.898, 8.989], [1.502, 8.929, 1.92], [4.919, 1.257, 5.387], [5.585, 9.811, 3.274], [7.861, 8.127, 3.591], [2.42, 7.78, 1.581], [5.878, 2.903, 3.365], [0.858, 2.484, 5.981], [9.344, 6.951, 6.58], [9.257, 7.732, 7.713], [4.559, 4.227, 0.372], [1.713, 9.614, 9.812], [4.632, 2.549, 5.661], [9.149, 4.856, 2.725], [3.931, 2.77, 6.999], [10.039, 1.023, 2.177], [1.3, 2.771, 9.347], [10.262, 6.444, 4.381], [10.031, 1.156, 10.123], [8.073, 4.43, 0.049], [8.104, 2.368, 8.957], [7.754, 4.27, 2.529], [2.849, 8.89, 4.084], [8.065, 7.77, 8.487], [0.323, 1.224, 3.487], [1.001, 3.791, 6.21], [3.04, 6.964, 2.522], [3.749, 5.312, 0.878], [8.366, 5.814, 6.418], [6.958, 6.17, 6.88], [4.792, 4.062, 9.375], [7.387, 9.069, 4.723]], "H": [[9.1, 2.588, 6.264], [2.844, 9.92, 7.42], [0.324, 9.63, 4.315], [1.122, 3.408, 1.801], [0.533, 8.483, 2.223], [8.929, 4.271, 8.503], [8.047, 7.153, 4.025], [4.697, 2.369, 7.701], [10.033, 8.466, 7.928], [7.073, 7.284, 1.68], [5.663, 6.076, 4.045], [1.992, 6.402, 5.962], [7.029, 5.098, 2.598], [7.758, 10.094, 4.574], [7.758, 8.724, 5.69], [9.351, 5.948, 9.792], [0.518, 3.484, 9.616], [9.098, 6.876, 1.887], [0.856, 5.622, 9.105], [0.649, 7.973, 5.662], [7.092, 1.929, 8.997], [4.311, 6.573, 9.659], [0.191, 1.467, 8.056], [1.817, 3.139, 8.463], [8.533, 2.012, 8.022], [9.873, 4.044, 2.601], [0.633, 6.682, 3.598], [8.837, 8.879, 10.178], [0.158, 4.46, 6.28], [4.569, 9.492, 2.96], [2.004, 2.692, 10.179], [9.72, 0.935, 6.206], [8.794, 8.48, 3.135], [7.61, 3.235, 5.78], [8.711, 5.072, 7.157], [5.519, 3.277, 9.152], [0.201, 5.981, 1.509], [1.772, 8.118, 7.463], [1.977, 4.233, 6.302], [7.161, 4.258, 8.421]], "Si": [[3.839, 4.542, 7.797], [5.663, 3.079, 1.406], [4.21, 7.684, 7.301], [4.73, 0.197, 8.705], [3.388, 4.362, 3.696], [5.381, 7.484, 3.742], [3.213, 0.91, 2.25], [4.721, 9.805, 5.987], [3.187, 6.105, 5.171], [5.011, 0.925, 0.584], [1.825, 2.643, 2.865], [2.25, 5.909, 8.706], [5.12, 1.213, 3.592]]}}, "run_times": ["melt and quenches on learned NEPs in LAMMPS, and an anneal on PET-MAD-S 1.6, 6 runs (129 to 130 atoms): 7,954 to 9,348 s each on 4 vCPUs (AMD EPYC).", "r²SCAN+rVV10 relaxation in VASP, 6 runs (129 to 130 atoms): 417 to 1,391 s each on 16 vCPUs (AMD EPYC, Intel Xeon).", "r²SCAN response to a field in VASP, with no result, 3 runs: 78 to 101 s each on 16 vCPUs (AMD EPYC).", "r²SCAN+rVV10 elastic constants in VASP, 6 runs (129 to 130 atoms): 943 to 1,342 s each on 16 vCPUs (AMD EPYC).", "HSE06 levels in VASP, 4 runs (129 atoms): 108 to 749 s each on 16 vCPUs (AMD EPYC, Intel Xeon).", "r²SCAN optical spectrum in VASP, 4 runs (129 atoms): 333 to 963 s each on 16 vCPUs (AMD EPYC, Intel Xeon).", "r²SCAN response to a field in VASP (129 atoms): 1,403 s on 16 vCPUs (AMD EPYC).", "r²SCAN+rVV10 force constants in VASP (129 atoms): 794 s on 16 vCPUs (Intel Xeon)."]}